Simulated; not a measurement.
{"formula": "Mg4Pt2In5", "space_group": "P2/m", "property": "electric field gradients and quadrupole couplings", "method": {"name": "r²SCAN", "program": "dft", "known_error": "These runs use's own PAW data, which differ from the ground state's."}, "notes": ["The gradients are for atoms at rest. Vzz is the tensor's principal value of largest size. A coupling is the size of eQVzz/h, for the isotope's tabulated quadrupole moment Q (Stone, IAEA, INDC(NDS)-0833, 2021). A site's number counts its element's sites in the structure's order.", "Spin–orbit coupling is left out, which can move the gradients at and beside Pt and In. In our tests it moved some heavy elements' by next to nothing, and Bi's in Bi₂Se₃ by over half.", "We haven't compared a gradient at Pt with measurement, so the known error doesn't cover it."], "caution": "Some of these results are doubtful; see the notes after them.", "structure": {"cell": {"a": 7.585, "b": 3.207, "c": 9.506, "beta": 92.62}, "sites": [["Mg", "2m", 0.3013, 0, 0.1453], ["Mg", "2m", 0.305, 0, 0.5641], ["Pt", "2n", 0.4144, 0.5, 0.3559], ["In", "1b", 0, 0.5, 0], ["In", "2n", 0.0398, 0.5, 0.3357], ["In", "2n", 0.349, 0.5, 0.8579]], "relaxed_in": "r²SCAN", "starting_structure": "a calculated one from the Alexandria database"}, "values": {"sites": {"Mg1": {"Vzz_1e21_V_per_m2": 1.56, "asymmetry": 0.33, "isotope": "25Mg", "quadrupole_coupling_size_MHz": 7.52, "highest_NQR_line_MHz": 2.21}, "Mg2": {"Vzz_1e21_V_per_m2": -0.67, "asymmetry": 0.61, "isotope": "25Mg", "quadrupole_coupling_size_MHz": 3.23, "highest_NQR_line_MHz": 0.912}, "Pt": {"Vzz_1e21_V_per_m2": -9.16, "asymmetry": 0.97, "Vzz_axis": "towards a neighbouring Pt"}, "In1": {"Vzz_1e21_V_per_m2": -6.15, "asymmetry": 0.32, "isotope": "115In", "quadrupole_coupling_size_MHz": 115, "highest_NQR_line_MHz": 19.0}, "In2": {"Vzz_1e21_V_per_m2": -9.79, "asymmetry": 0.24, "isotope": "115In", "quadrupole_coupling_size_MHz": 183, "highest_NQR_line_MHz": 30.3}, "In3": {"Vzz_1e21_V_per_m2": -13.1, "asymmetry": 0.2, "isotope": "115In", "quadrupole_coupling_size_MHz": 244, "highest_NQR_line_MHz": 40.6}}}, "ground_state": {"method": "r²SCAN", "program": "dft", "energy_above_hull_meV_per_atom": 63, "magnetic_order": "none"}, "notes_on_the_results": {"notes": ["By Löwdin's projections in the DFT code, Pt's d orbitals hold 9.38 electrons, and dxy + dx²−y² − (dxz + dyz)/2 − dz² is −0.01, with z along the axis of Vzz. These counts move charge from anions to cations, so they compare only between sites with like neighbours, and to about 0.03 electron. A positive imbalance makes Vzz more positive, but uneven p orbitals, which aren't counted, often outweigh it.", "The gradient at Pt is what is left of large parts that cancel.", "At Mg1, Mg2, In1, In2 and In3, a coarser mesh of k-points may change the gradient by up to a quarter, or by 0.04 × 10²¹ V/m² where it is small.", "Where the asymmetry is near 1, Vzz's sign and axis say little."]}, "run_times": {"this_property": ["r²SCAN single point with electric field gradients (11 atoms, 840 k-points): 75 s on 4 vCPUs (Intel Xeon).", "r²SCAN single point with electric field gradients on a coarser k-mesh as a check (11 atoms, 400 k-points): 50 s on 4 vCPUs (Intel Xeon).", "r²SCAN single point (11 atoms, 400 k-points): 18 s on 16 vCPUs (AMD EPYC).", "Together these used 13 vCPU-minutes."]}}